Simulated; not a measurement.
{"material": "Tl(0001) on YB-ended YB₂(11−21) (aluminium diboride structure)", "family": "metal films on ceramics with which they would react", "design": {"metal": "Tl(0001)", "substrate": "YB2(11-21):YB"}, "interface": "Tl(0001) on YB-ended YB₂(11−21) (aluminium diboride structure)", "metal_structure": "hcp", "model": "A clean film on a clean face, at 0 K. It is strained to a common cell with at least six of its atoms to a layer, and never to a smaller one or a multiple of that, even where the two lattices match, so it usually meets the face at many different sites. The work of adhesion is the work to part them, or twice the metal's surface energy if that is less. The contact angle follows from it by the Young–Dupré equation.", "method": "r²SCAN+rVV10 with PAW at 450 eV, in the DFT code. The learned potential PET-MAD searched for the face's reconstruction and the film's placing, and DFT relaxed the lowest that it found, with the ceramic's lower half held and the film's outer layers rigid. There is no dipole correction. Each material's crystal and surface energy, and an insulator's band edges, were calculated once beforehand, and aren't among this design's timed runs.", "check_against_measurements": {"summary": "This method failed its check. On 45 pairs that would react, changes in the work of adhesion were 1.3 J/m² from those of liquid drops, mostly read at second hand, where 0.45 was allowed and predicting none gives 0.94. Under half of the large changes had the right sign. The drops' works were divided by 0.78, for temperature. A real drop lies on the products of its reaction, while this film lies on the unreacted crystal. The angle was not scored, and the height and any barrier are unchecked.", "properties": {}}, "warnings": ["This face's ending names its highest atoms, or an ionic crystal's highest cation, which needn't make up its whole outer plane."], "work_of_adhesion_J_per_m2": 0.94, "work_to_part_J_per_m2": 1.2, "work_to_part_before_sides_relax_J_per_m2": 1.56, "work_to_part_by_PET_MAD_J_per_m2": 1.04, "given_back_as_sides_relax_J_per_m2": {"film": 0.15, "ceramic": 0.21}, "contact_angle_degrees": 0, "metal_surface_energy_J_per_m2": 0.47, "ceramic_surface_energy_mean_of_both_faces_J_per_m2": 2.2, "first_layer_above_highest_ceramic_atom_angstrom": 2.1, "first_layer_to_nearest_ceramic_atom": {"Tl–Y": {"least_angstrom": 3.17, "mean_angstrom": 3.43, "film_atoms": 7, "film_atoms_near_the_least": 5, "near_means_within_angstrom": 0.35}, "Tl–B": {"least_angstrom": 2.38, "mean_angstrom": 2.76, "film_atoms": 7, "film_atoms_near_the_least": 5, "near_means_within_angstrom": 0.35}}, "in_the_top_angstrom_of_a_cell_of_the_bare_face": "2 B and 1 Y", "area_angstrom2": 71.8, "film_principal_strains": [0.0304, -0.0558], "angle_as_laid_between_film_shortest_in_plane_bond_and_face_shortest_repeat_degrees": 23.6, "k_mesh": [5, 2, 1], "crystals": ["YB₂ is indexed in P6/mmm, with a = 3.294 Å, c = 3.857 Å, as DFT relaxed it. It started from the Crystallography Open Database's entry 1510853, which PET-MAD relaxed first."], "structure_relaxed_by_PET_MAD": {"cell_angstrom": [[-3.21, 4.718, 0.0], [-8.799, -9.436, 0.0], [0.0, 0.0, 30.237]], "elements": ["Y", "Y", "Y", "B", "B", "B", "B", "B", "B", "Y", "Y", "Y", "B", "B", "B", "B", "B", "B", "Y", "Y", "Y", "B", "B", "B", "B", "B", "B", "Y", "Y", "Y", "B", "B", "B", "B", "B", "B", "Y", "Y", "Y", "B", "B", "B", "B", "B", "B", "Y", "Y", "Y", "B", "B", "B", "B", "B", "B", "Tl", "Tl", "Tl", "Tl", "Tl", "Tl", "Tl", "Tl", "Tl", "Tl", "Tl", "Tl", "Tl", "Tl", "Tl", "Tl", "Tl", "Tl", "Tl", "Tl", "Tl", "Tl", "Tl", "Tl", "Tl", "Tl", "Tl", "Tl"], "positions_angstrom": [[-8.169, -2.111, 5.5], [-10.032, -6.829, 5.5], [-3.097, -2.111, 5.5], [-8.365, -4.656, 6.445], [-1.43, 0.062, 6.445], [-6.502, 0.062, 6.445], [-7.404, -6.066, 6.446], [-3.678, 3.37, 6.446], [-5.541, -1.348, 6.446], [-10.945, -3.997, 6.98], [-4.01, 0.721, 6.98], [-5.873, -3.997, 6.98], [-8.413, -3.414, 7.788], [-1.477, 1.304, 7.788], [-3.34, -3.414, 7.788], [-6.272, -6.565, 7.791], [-2.546, 2.871, 7.791], [-4.409, -1.847, 7.791], [-6.959, -1.275, 8.577], [-8.822, -5.993, 8.577], [-1.886, -1.275, 8.577], [-6.262, -5.41, 9.304], [-11.335, -5.41, 9.304], [-4.399, -0.692, 9.304], [-7.332, -3.838, 9.304], [-9.195, -8.556, 9.304], [-5.469, 0.88, 9.304], [-9.841, -3.248, 10.044], [-2.915, 1.466, 10.042], [-4.772, -3.248, 10.036], [-8.411, -1.126, 10.817], [-10.29, -5.836, 10.805], [-3.342, -1.114, 10.825], [-7.34, -2.689, 10.825], [-9.213, -7.402, 10.801], [-5.476, 2.041, 10.814], [-5.854, -0.545, 11.758], [-7.722, -5.278, 11.776], [-0.8, -0.548, 11.77], [-10.295, -4.68, 12.146], [-3.339, 0.082, 12.192], [-5.19, -4.661, 12.146], [-11.001, -3.738, 13.493], [-4.161, 0.925, 13.538], [-5.941, -3.834, 13.515], [-8.489, -2.498, 13.376], [-10.458, -7.232, 13.286], [-3.507, -2.491, 13.266], [-6.283, -3.167, 12.085], [-8.184, -7.872, 12.058], [-4.429, 1.571, 12.086], [-4.614, -4.796, 13.74], [-9.73, -4.766, 13.733], [-2.9, -0.083, 13.86], [-9.207, 4.391, 15.482], [-6.108, 3.28, 16.203], [-9.008, -2.273, 16.614], [-9.092, 1.123, 16.074], [-11.955, -4.354, 15.798], [-11.843, -0.88, 15.739], [-15.199, -2.939, 16.222], [-7.56, 1.35, 19.005], [-7.714, 4.754, 18.932], [-10.618, -0.617, 19.082], [-10.587, 2.77, 19.286], [-13.481, -2.677, 19.154], [-13.709, 0.604, 18.921], [-13.418, -6.023, 19.162], [-8.994, 3.547, 21.978], [-5.903, 2.199, 21.978], [-8.757, -3.193, 21.978], [-8.876, 0.177, 21.978], [-11.73, -5.215, 21.978], [-11.848, -1.845, 21.978], [-14.82, -3.867, 21.978], [-6.855, 0.401, 24.737], [-6.973, 3.771, 24.737], [-9.827, -1.621, 24.737], [-9.946, 1.749, 24.737], [-12.799, -3.643, 24.737], [-12.918, -0.273, 24.737], [-12.681, -7.013, 24.737]]}, "structure_relaxed_by_DFT": {"cell_angstrom": [[-3.21, 4.718, 0.0], [-8.799, -9.436, 0.0], [0.0, 0.0, 30.237]], "elements": ["Y", "Y", "Y", "B", "B", "B", "B", "B", "B", "Y", "Y", "Y", "B", "B", "B", "B", "B", "B", "Y", "Y", "Y", "B", "B", "B", "B", "B", "B", "Y", "Y", "Y", "B", "B", "B", "B", "B", "B", "Y", "Y", "Y", "B", "B", "B", "B", "B", "B", "Y", "Y", "Y", "B", "B", "B", "B", "B", "B", "Tl", "Tl", "Tl", "Tl", "Tl", "Tl", "Tl", "Tl", "Tl", "Tl", "Tl", "Tl", "Tl", "Tl", "Tl", "Tl", "Tl", "Tl", "Tl", "Tl", "Tl", "Tl", "Tl", "Tl", "Tl", "Tl", "Tl", "Tl"], "positions_angstrom": [[-8.169, -2.111, 5.5], [-10.032, -6.829, 5.5], [-3.097, -2.111, 5.5], [-8.365, -4.656, 6.445], [-1.43, 0.062, 6.445], [-6.502, 0.062, 6.445], [-7.404, -6.066, 6.446], [-3.678, 3.37, 6.446], [-5.541, -1.348, 6.446], [-10.945, -3.997, 6.98], [-4.01, 0.721, 6.98], [-5.873, -3.997, 6.98], [-8.413, -3.414, 7.788], [-1.477, 1.304, 7.788], [-3.34, -3.414, 7.788], [-6.272, -6.565, 7.791], [-2.546, 2.871, 7.791], [-4.409, -1.847, 7.791], [-6.959, -1.275, 8.577], [-8.822, -5.993, 8.577], [-1.886, -1.275, 8.577], [-6.262, -5.41, 9.304], [-11.335, -5.41, 9.304], [-4.399, -0.692, 9.304], [-7.332, -3.838, 9.304], [-9.195, -8.556, 9.304], [-5.469, 0.88, 9.304], [-9.854, -3.258, 10.017], [-2.921, 1.459, 10.022], [-4.783, -3.257, 10.009], [-8.415, -1.134, 10.793], [-10.291, -5.852, 10.789], [-3.349, -1.13, 10.799], [-7.363, -2.697, 10.793], [-9.235, -7.414, 10.788], [-5.496, 2.022, 10.789], [-5.855, -0.556, 11.704], [-7.722, -5.28, 11.716], [-0.804, -0.559, 11.72], [-10.284, -4.698, 12.15], [-3.339, 0.043, 12.187], [-5.192, -4.68, 12.154], [-11.112, -3.839, 13.486], [-4.275, 0.823, 13.522], [-6.059, -3.908, 13.493], [-8.587, -2.556, 13.274], [-10.521, -7.282, 13.249], [-3.572, -2.556, 13.179], [-6.269, -3.142, 12.078], [-8.157, -7.848, 12.072], [-4.406, 1.59, 12.094], [-4.751, -4.855, 13.803], [-9.82, -4.816, 13.769], [-2.99, -0.138, 13.87], [-9.249, 4.496, 15.42], [-6.136, 3.256, 16.08], [-9.077, -2.215, 16.459], [-9.12, 1.249, 16.06], [-12.074, -4.34, 15.779], [-11.882, -0.808, 15.729], [-15.12, -2.839, 16.291], [-7.5, 1.373, 18.888], [-7.756, 4.719, 18.638], [-10.581, -0.636, 18.904], [-10.571, 2.732, 19.061], [-13.399, -2.697, 19.017], [-13.677, 0.57, 18.749], [-13.397, -6.063, 18.95], [-9.035, 3.577, 21.716], [-5.944, 2.229, 21.716], [-8.798, -3.163, 21.716], [-8.916, 0.207, 21.716], [-11.77, -5.185, 21.716], [-11.889, -1.815, 21.716], [-14.861, -3.837, 21.716], [-6.895, 0.432, 24.475], [-7.014, 3.802, 24.475], [-9.868, -1.59, 24.475], [-9.986, 1.78, 24.475], [-12.84, -3.612, 24.475], [-12.959, -0.242, 24.475], [-12.722, -6.982, 24.475]]}, "work_of_adhesion_is_capped": "The calculated work to part is larger than the metal's own work of cohesion, so the work of adhesion is the latter. The work to part is the interface's, and a margin of under about 0.1 J/m² doesn't settle which would break first.", "notes_on_the_results": {"warnings": ["The ceramic's top, from which the height is taken, is at its highest B, and 0.31 Å above the bare face's. Of the atoms in its outer 1 Å, 6 of 6 B have risen by 0.21 to 0.35 Å and 3 of 3 Y have sunk by 0.26 to 0.36 Å.", "By PET-MAD's energies of known phases, these two would react, by 0.08 eV an atom. This is their contact before any new phase has grown."]}, "run_times": ["search of a film's placings with PET-MAD (82 atoms): 62 s on 16 vCPUs (Intel Xeon).", "r²SCAN+rVV10 relaxation of a slab, 5 runs (28 to 82 atoms): 67 to 572 s each on 16 vCPUs (Intel Xeon)."]}